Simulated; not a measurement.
{"formula": "TiCoPtGa", "space_group": "F-43m", "property": "orbital make-up of the electronic states", "method": {"name": "r²SCAN, with Löwdin's projections of the states", "program": "our DFT code", "known_error": "In our tests on 61 crystals, our DFT code and VASP agreed within 0.05 eV on a centre and 1 point on a share nine times in ten, but another choice of orbitals often changes a share by 10 to 60% of itself, and typically moves a centre by 0.1 eV, or by 0.3 for an early metal's d and 0.7 for a metal's p."}, "notes": ["Our DFT code projects the states on free atoms' orbitals, made orthogonal by Löwdin's method, and our own script averages over energy, so counts and shares are approximate.", "A shell's centre is the mean energy of the middle 80% of its filled states, over all its element's atoms, and its marks are the means around their 10% and 90% points. Its count includes its share of the bonds, so a formally empty shell has one too.", "Energies are from the Fermi level, and states are counted down to −12 eV, or −17 for Ti 3d, Ga 4s and Ga 4p. A shell may have gaps between its marks, so its centre is a mean and needn't be a level. Weight in a distant band can pull a mark far out, and the centre too.", "Densities of states are of both spins, and are converged to about 5%, except beside narrow peaks and in dips. Those at the Fermi level are averaged over about 0.1 eV, so beside a steep edge they take in its tail.", "The rest of the states lies in shells that aren't named, such as most elements' outer s, or in no orbital, as between the atoms. Most metals' empty p shells aren't projected on, so their neighbours' counts and shares take in part of that weight.", "These states are calculated without spin–orbit coupling, which would split Pt 5d.", "The remaining notes are on the crystal's structure and ground state.", "r²SCAN can give a metal moments that are too large, or that the real one lacks, and can choose the wrong order."], "caution": "The crystal's structure or ground state is in some doubt; see the notes after the results.", "values": {"filled_shells": {"Ti 3d": {"electrons_per_atom": 2.9, "centre_eV": -2.73, "lower_mark_eV": -6.0, "upper_mark_eV": -0.5}, "Co 3d": {"electrons_per_atom": 7.8, "centre_eV": -2.55, "lower_mark_eV": -4.5, "upper_mark_eV": -1.3}, "Pt 5d": {"electrons_per_atom": 8.9, "centre_eV": -4.69, "lower_mark_eV": -6.1, "upper_mark_eV": -2.7}, "Ga 4s": {"electrons_per_atom": 1.2, "centre_eV": -7.95, "lower_mark_eV": -9.8, "upper_mark_eV": -2.8}, "Ga 4p": {"electrons_per_atom": 2.7, "centre_eV": -4.11, "lower_mark_eV": -6.9, "upper_mark_eV": -1.2}}, "states_at_the_fermi_level_per_eV_per_atom": 0.18, "mean_states_per_eV_per_atom_in_ranges_from_the_fermi_level": {"−1.5 to 0 eV": 0.53, "−0.3 to 0 eV": 0.25, "0 to 0.3 eV": 0.16, "0 to 1.5 eV": 0.88}, "shares_at_the_fermi_level_percent": {"Ti 3d": 55, "Pt 5d": 13, "Co 3d": 13, "Ga 4p": 11, "Ga 4s": 1, "the rest": 8}, "states_at_the_fermi_level_per_eV_per_atom_of_its_element": {"Ti 3d": 0.39, "Co 3d": 0.089, "Pt 5d": 0.089, "Ga 4s": 0.004, "Ga 4p": 0.078}}, "structure": {"cell": {"a": 6.072}, "sites": [["Ti", "4a", 0, 0, 0], ["Co", "4c", 0.25, 0.25, 0.25], ["Pt", "4d", 0.75, 0.75, 0.75], ["Ga", "4b", 0.5, 0.5, 0.5]], "relaxed_in": "r²SCAN", "starting_structure": "a calculated one from the Alexandria database"}, "ground_state": {"method": "r²SCAN", "program": "our DFT code", "energy_above_hull_meV_per_atom": 0, "magnetic_order": "ferromagnetic", "kind_of_order_is_decided_in_this_method": false}, "notes_on_the_results": {"notes": ["Within 1.5 eV of the Fermi level the density of states, per eV and atom and averaged over about 0.1 eV, is highest (1.93) at +1.15 eV. Within 1.5 eV of the Fermi level it is lowest (0.15) at +0.10 eV.", "The remaining notes are on the crystal's structure and ground state.", "The magnetic order is undecided, since the lowest states are too close to rank with confidence."]}, "run_times": {"this_property": ["Our DFT code, r²SCAN single point with density of states (4 atoms, 10×10×10 k-mesh, 19×19×19 k-mesh for the density of states, spin-polarised): 26 s on 4 vCPUs (AMD EPYC)."]}}